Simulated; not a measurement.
{"formula": "Na2CdTiF8", "space_group": "Cmmm", "property": "relaxed structure and formation energy", "method": {"name": "r²SCAN", "program": "dft", "known_error": "On oxides and halides in our tests, it missed measured formation enthalpies by 0.07 eV per atom and volumes by 1% on average. Its competing phases and elements may have used any of our builds. Put on one zero, their energies agreed within 0.13 meV per atom in nine of ten, but about one magnetic run in fifty ended in another state."}, "notes": ["A learned potential took the relaxation's first steps, and DFT finished it. No distortion of lower symmetry was looked for, except any that an order of spins or orbitals brings, so the crystal may be unstable against one.", "The hull is built from a list of measured and predicted phases of these elements, in the same method. Most of those were relaxed by a learned potential and then loosely by DFT, which in a few left the potential's cell as it was.", "In our tests the cohesive energies of 22 transition metals missed by 0.4 eV per atom on average, and a compound carries its elements' errors in proportion.", "A label such as F1 counts that element's sites, in the structure's order.", "The formation energy is relative to bcc Na, hcp Cd, ω-Ti (lower in r²SCAN than its usual form) and F₂ molecules.", "Our list of phases has no other structure of this formula, so none was compared.", "The gap of a halide in r²SCAN is typically 25 to 35% too narrow, by our tests."], "values": {"formation_energy_eV_per_atom": -3.162, "energy_above_hull_meV_per_atom": 62, "cohesive_energy_eV_per_atom": 4.41, "band_gap_eV": 3.96, "gap_is_direct": false, "least_direct_gap_eV": 4.05, "density_g_per_cm3": 3.54, "volume_Å3_per_atom": 14.0, "magnetic_order": "none", "dimensions_of_bonding": 3, "is_polar": false, "nearest_neighbours_Å": {"Ti–F": 1.86, "Cd–F": 2.05, "Na–F": 2.22}, "neighbours": {"Na": "6 F (2 at 2.22, 2 at 2.30 and 2 at 2.33 Å) [NaF₆ octahedron, angles 78 to 98°]", "Cd": "6 F (2 at 2.05 and 4 at 2.41 Å, the nearest two 180° apart)", "Ti": "6 F (2 at 1.86 and 4 at 1.88 Å) [TiF₆ octahedron, angles 86 to 94°]", "F1": "1 Cd at 2.05 Å and 2 Na at 2.22 Å", "F2": "1 Ti at 1.86 Å and 2 Na at 2.33 Å", "F3": "1 Ti at 1.88 Å, 1 Na at 2.30 Å and 1 Cd at 2.41 Å"}, "shortest_distances_of_other_pairs_Å": {"Na–Na": 3.4, "Cd–Ti": 3.42, "Na–Ti": 3.85, "Na–Cd": 3.86}, "lowest_mixture_of_other_formulas": [{"formula": "Na2TiF6", "space_group": "P321", "share_of_atoms": 0.75, "formation_energy_eV_per_atom": -3.466, "structure_is_from": "the Materials Project"}, {"formula": "CdF2", "space_group": "Fm-3m", "share_of_atoms": 0.25, "formation_energy_eV_per_atom": -2.495, "structure_is_from": "the Materials Project"}], "energy_above_that_mixture_meV_per_atom": 62}, "structure": {"cell": {"a": 6.906, "b": 7.12, "c": 6.835}, "sites": [["Na", "4k", 0, 0, 0.2515], ["Cd", "2b", 0.5, 0, 0], ["Ti", "2c", 0.5, 0, 0.5], ["F", "4g", 0.203, 0, 0], ["F", "4h", 0.2304, 0, 0.5], ["F", "8n", 0, 0.3191, 0.2987]], "relaxed_in": "r²SCAN", "before_relaxation": {"source": "a calculated one from the Alexandria database", "space_group": "Cmmm", "cell": {"a": 7.011, "b": 7.297, "c": 6.962}, "sites": [["Na", "4k", 0, 0, 0.2516], ["Cd", "2b", 0.5, 0, 0], ["Ti", "2c", 0.5, 0, 0.5], ["F", "4g", 0.2037, 0, 0], ["F", "4h", 0.2316, 0, 0.5], ["F", "8n", 0, 0.321, 0.3004]]}}, "notes_on_the_results": {"notes": ["Through its 6 F, Na shares edges with 2 Na, and corners with 4 Cd and 4 Ti. Through its 6 F, Cd shares edges with 2 Ti, and corners with 8 Na. Through its 6 F, Ti shares edges with 2 Cd, and corners with 8 Na.", "No moments survive from a start with parallel spins.", "The band gap is indirect, from the zone-boundary point k = (0.5, 0.5, 0.5) to Γ. The least direct gap lies at the zone-boundary point k = (0.5, 0.5, 0.5). Here k is in the reciprocal axes of the conventional cell."]}, "run_times": {"relaxation_and_ground_state": ["The learned potential PET-MAD, first guess at the structure, which DFT may not use (12 atoms): 12 s on 4 vCPUs (AMD EPYC).", "r²SCAN single point, 2 runs (12 atoms): 9 s (72 k-points, spin-polarised) and 23 s (216 k-points) on 4 vCPUs.", "r²SCAN relaxation (12 atoms, 72 k-points, 5 steps): 13 s on 4 vCPUs (Intel Xeon).", "r²SCAN single point with band energies, 2 runs (12 atoms, 72 k-points): 10 s (bands at 23 k-points) and 29 s (bands at 80 k-points) on 4 vCPUs (Intel Xeon).", "Together these used 6.4 vCPU-minutes."]}}